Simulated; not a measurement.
{"formula": "NiCo2PdTe6", "space_group": "R3", "property": "magnetic ground state among collinear orders", "method": {"name": "r²SCAN", "program": "dft", "known_error": "On metals of V to Ni other than oxides and halides in our tests, it told rightly whether a magnet has a net moment or is an antiferromagnet in 82 of 96, made strong magnets' net moments 14% too large on average, and gave moments to 13 of 22 that have no magnetic order. Its competing phases and elements may have used any of our builds. Put on one zero, their energies agreed within 0.13 meV per atom in nine of ten, but about one magnetic run in fifty ended in another state."}, "notes": ["The moments are spins alone, and a site's is that within a sphere whose radius is about 0.4 of its atom's shortest bond.", "A label such as Co1 counts that element's sites, in the structure's order.", "The values with spin–orbit coupling rest on a further run, with no atom moved and the spins started along c. All the others leave it out.", "The polarisation is averaged over about 0.1 eV.", "Moments that are too large can reverse the polarisation's sign, as they do in iron.", "In our tests r²SCAN made most magnetic metals' net moments too large, a few by over half. A weak moment can be several times too large, and even a large one may not be real."], "caution": "Some of these results are doubtful; see the notes after them.", "structure": {"cell": {"a": 6.682, "c": 17.182}, "sites": [["Ni", "3a", 0, 0, 0], ["Co", "3a", 0, 0, 0.199], ["Co", "3a", 0, 0, 0.6956], ["Pd", "3a", 0, 0, 0.4979], ["Te", "9b", -0.0179, 0.3378, 0.935], ["Te", "9b", 0.0406, 0.6817, 0.7646]], "relaxed_in": "r²SCAN", "starting_structure": "a calculated one from the Alexandria database"}, "values": {"magnetic_order": "ferromagnetic", "kind_of_order_is_decided_in_this_method": true, "net_moment_μB_per_formula_unit": 1.68, "magnetisation_T": 0.088, "site_moments_μB": {"Ni": 0.19, "Co1": 1.0, "Co2": 0.93, "Te1": -0.04, "Te2": -0.03}, "spin_polarisation_at_fermi_level_percent": 0, "with_spin_orbit": {"sizes_of_spin_moments_μB": {"Ni": 0.24, "Co": 0.99}, "net_spin_moment_μB_per_formula_unit": 1.81}, "without_it_on_the_same_k_points": {"sizes_of_spin_moments_μB": {"Ni": 0.24, "Co": 0.98}, "net_spin_moment_μB_per_formula_unit": 1.78}, "list_of_orders": [{"order": "parallel spins", "energy_meV_per_magnetic_atom": 0}, {"order": "spins opposed in 1/3 of the Co1–Co2 pairs at 4.77 Å, 1/3 at 4.84 Å and 1/3 of the Co1–Co1 pairs at 6.68 Å", "energy_meV_per_magnetic_atom": 26}, {"order": "spins opposed in all of the Co1–Co2 pairs at 4.77 Å, none at 4.84 Å and none of the Co1–Co1 pairs at 6.68 Å", "energy_meV_per_magnetic_atom": 30}]}, "ground_state": {"method": "r²SCAN", "program": "dft", "energy_above_hull_meV_per_atom": 80}, "notes_on_the_results": {"notes": ["By their coarse meshes of k-points, the list's energies can be several meV off.", "This is the lowest state found from 26 collinear starts. The list's distances and energies, per Co, are from rougher runs with fewer k-points, on the structure relaxed from parallel spins. With the two compared states relaxed and with the full k-points, the best other state lies 30 meV per Co higher. The list leaves out further states, from +36 up."]}}